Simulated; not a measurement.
{"material": "β-Al₀.₂₅Ga₁.₇₅O₃/β-AlGaO₃ on β-Ga₂O₃(010)", "family": "junctions of β-Ga₂O₃'s alloys", "design": {"substrate": "beta-Ga2O3", "face": "010", "first": "beta-Al0.25Ga1.75O3", "second": "beta-AlGaO3"}, "junction": "β-Al₀.₂₅Ga₁.₇₅O₃/β-AlGaO₃ on β-Ga₂O₃(010)", "structure": "β-gallia", "substrate": "β-Ga₂O₃", "face": "(010)", "method": {"program": "dft", "version": "0.2.0 for most permittivities and relaxations of superlattices", "settings": "PAW at 520 eV. Each layer is relaxed in r²SCAN as a strained bulk crystal. Its band edges are those of a dielectric-dependent hybrid, which is PBE0 with its share of exact exchange set once to the inverse of the layer's electronic permittivity in r²SCAN. r²SCAN adds the shifts from a finer k-mesh and from spin–orbit coupling. The potentials at the atoms of an r²SCAN superlattice line up the two layers, whose middles are held while the interfaces relax, and the barriers are the mean of its two interfaces'."}, "check_against_measurements": {"summary": "The barrier for electrons was compared with 10 measured junctions of β-(Al,Ga)₂O₃ on β-Ga₂O₃ (Bhuiyan et al., 2020, 2021 and 2023; Wakabayashi et al., 2018), each a valence offset from photoemission plus measured gaps, with up to 52% Al, which was rounded to eighths. Its mean error was 0.07 eV in a value and 0.12 eV in a change between two junctions, but nine of the ten come from one laboratory and are uncertain by 0.15 to 0.2 eV, and four are on (100), which isn't offered here since its calculated value depends by up to 0.2 eV on where the alloy's cell is cut. The barrier for holes, on which the type of alignment rests, failed its check, and the face's effect, alloys with In or more Al, other substrates and the gaps are unchecked.", "properties": {"barrier for electrons": {"bar": "met", "least_change_taken_as_resolved": "0.2 eV"}}, "failed": {"barrier for holes": "an error in a change of 0.133 eV, against a bar of 0.06 and 0.125 for predicting no change"}}, "warnings": "An alloy is one small ordered cell, the interfaces are undoped, and the atoms don't vibrate. Whether a layer could be grown, or would relax its strain, separate or take another structure, is untested.", "definitions": "The barrier for electrons is the second layer's conduction edge less the first's, and that for holes is the first's valence edge less the second's. Of the four methods, the last is the result, and the only one that the check against measurements speaks of. The substrate only sets the lattice in the plane. Strain is positive under tension, against a lattice that in an alloy is interpolated linearly between calculated ones.", "barriers_from_the_first_layer_into_the_second_eV": {"r²SCAN": {"electrons": 0.755, "holes": -0.171}, "HSE06": {"electrons": 0.723, "holes": -0.133}, "dielectric-dependent hybrid": {"electrons": 0.825, "holes": 0.052}, "that hybrid with spin–orbit coupling": {"electrons": 0.825, "holes": 0.052}}, "calculated_alignment": "between straddling and staggered, as one barrier is under 0.1 eV", "layers": [{"material": "β-Al₀.₂₅Ga₁.₇₅O₃", "is_an_ordered_model_of_an_alloy": true, "strains_along_the_cell_vectors_in_the_plane_percent": [0.41, 0.46], "principal_strains_in_the_plane_percent": [0.41, 0.48], "strain_along_the_growth_percent": -0.43, "mean_bonds_A": {"Al–O": 1.945, "Ga–O": 1.997, "Ga–O in tetrahedra": 1.846}, "electronic_permittivity_r2scan": 3.67, "share_of_exact_exchange": 0.272, "orbitals_of_the_edges_r2scan": {"valence": {"O 2p": 0.985, "Ga 4p": 0.006, "Ga 3d": 0.006}, "conduction": {"O 2s": 0.312, "O 2p": 0.026, "Al 3s": 0.039, "Ga 4s": 0.607, "Ga 4p": 0.015}}, "gap_eV": {"r²SCAN": 3.154, "HSE06": 4.292, "dielectric-dependent hybrid": 5.239, "that hybrid with spin–orbit coupling": 5.24}, "structure_before_relaxing_A": {"symbols": ["O", "O", "O", "O", "O", "O", "O", "O", "O", "O", "O", "O", "Al", "Ga", "Ga", "Ga", "Ga", "Ga", "Ga", "Ga"], "cell": [[5.809, 0.0, 0.0], [-2.925066, 11.899769, 0.0], [0.0, 0.0, 3.014985]], "positions": [[0.156354, 1.963462, 0.0], [2.764431, 2.05866, 0.0], [0.04208, 5.902285, 0.0], [2.841854, 5.997484, 0.0], [0.119503, 9.841109, 0.0], [2.72758, 9.936307, 0.0], [4.304387, 0.047599, 1.507493], [1.582036, 3.891225, 1.507493], [4.190113, 3.986423, 1.507493], [-1.306179, 7.913346, 1.507493], [1.301898, 8.008545, 1.507493], [-1.420453, 11.85217, 1.507493], [2.990452, 4.045922, 0.0], [-0.106518, 7.853848, 0.0], [1.356015, 1.903963, 1.507493], [1.527919, 9.995806, 1.507493], [4.354899, 1.070979, 0.0], [-1.470965, 10.82879, 0.0], [-0.008432, 4.878905, 1.507493], [2.892366, 7.020864, 1.507493]]}, "structure_after_relaxing_A": {"symbols": ["O", "O", "O", "O", "O", "O", "O", "O", "O", "O", "O", "O", "Al", "Ga", "Ga", "Ga", "Ga", "Ga", "Ga", "Ga"], "cell": [[5.809, 0.0, 0.0], [-2.925066, 11.899769, 0.0], [0.0, 0.0, 3.009877]], "positions": [[0.160487, 1.993425, 0.0], [2.79136, 2.129432, 0.0], [0.03143, 5.880489, 0.0], [2.842587, 5.92308, 0.0], [0.115785, 9.829417, 0.0], [2.735962, 9.956781, 0.0], [4.311138, 0.058715, 1.504938], [1.615019, 3.909708, 1.504938], [4.132336, 4.01775, 1.504938], [-1.324289, 7.877501, 1.504938], [1.308981, 7.993755, 1.504938], [-1.411767, 11.883042, 1.504938], [2.973799, 4.062206, 0.0], [-0.103024, 7.811971, 0.0], [1.385064, 1.917858, 1.504938], [1.520453, 10.008525, 1.504938], [4.359147, 1.108296, 0.0], [-1.46156, 10.830242, 0.0], [-0.025392, 4.829126, 1.504938], [2.881826, 6.976373, 1.504938]]}}, {"material": "β-AlGaO₃", "is_an_ordered_model_of_an_alloy": true, "strains_along_the_cell_vectors_in_the_plane_percent": [1.66, 1.85], "principal_strains_in_the_plane_percent": [1.64, 1.93], "strain_along_the_growth_percent": -1.58, "mean_bonds_A": {"Al–O": 1.942, "Ga–O in tetrahedra": 1.854}, "electronic_permittivity_r2scan": 3.37, "share_of_exact_exchange": 0.297, "orbitals_of_the_edges_r2scan": {"valence": {"O 2p": 0.981, "Ga 4p": 0.008}, "conduction": {"O 2s": 0.3, "O 2p": 0.061, "Al 3s": 0.198, "Ga 4s": 0.422, "Ga 4p": 0.018}}, "gap_eV": {"r²SCAN": 3.737, "HSE06": 4.881, "dielectric-dependent hybrid": 6.115, "that hybrid with spin–orbit coupling": 6.116}, "structure_before_relaxing_A": {"symbols": ["O", "O", "O", "O", "O", "O", "O", "O", "O", "O", "O", "O", "Al", "Al", "Al", "Al", "Ga", "Ga", "Ga", "Ga"], "cell": [[5.809, 0.0, 0.0], [-2.925066, 11.899769, 0.0], [0.0, 0.0, 2.942612]], "positions": [[0.156354, 1.963462, 0.0], [2.764431, 2.05866, 0.0], [0.04208, 5.902285, 0.0], [2.841854, 5.997484, 0.0], [0.119503, 9.841109, 0.0], [2.72758, 9.936307, 0.0], [4.304387, 0.047599, 1.471306], [1.582036, 3.891225, 1.471306], [4.190113, 3.986423, 1.471306], [-1.306179, 7.913346, 1.471306], [1.301898, 8.008545, 1.471306], [-1.420453, 11.85217, 1.471306], [2.990452, 4.045922, 0.0], [-0.106518, 7.853848, 0.0], [1.356015, 1.903963, 1.471306], [1.527919, 9.995806, 1.471306], [4.354899, 1.070979, 0.0], [-1.470965, 10.82879, 0.0], [-0.008432, 4.878905, 1.471306], [2.892366, 7.020864, 1.471306]]}, "structure_after_relaxing_A": {"symbols": ["O", "O", "O", "O", "O", "O", "O", "O", "O", "O", "O", "O", "Al", "Al", "Al", "Al", "Ga", "Ga", "Ga", "Ga"], "cell": [[5.809, 0.0, 0.0], [-2.925066, 11.899769, 0.0], [0.0, 0.0, 2.927117]], "positions": [[0.203395, 1.934882, 0.0], [2.757639, 2.091436, -0.0], [0.047462, 5.9645, 0.0], [2.836473, 5.935269, 0.0], [0.126295, 9.808333, 0.0], [2.680539, 9.964887, 0.0], [4.299005, -0.014615, 1.463558], [1.588828, 3.858448, 1.463558], [4.143072, 4.015002, 1.463558], [-1.259138, 7.884767, 1.463558], [1.295106, 8.041321, 1.463558], [-1.415071, 11.914385, 1.463558], [2.954693, 4.054115, 0.0], [-0.070759, 7.845654, -0.0], [1.391774, 1.89577, 1.463558], [1.49216, 10.003999, 1.463558], [4.36664, 1.090225, 0.0], [-1.482705, 10.809544, 0.0], [-0.020172, 4.85966, 1.463558], [2.904107, 7.040109, 1.463558]]}}], "superlattice": {"thicknesses_A": {"β-Al₀.₂₅Ga₁.₇₅O₃": 10.5, "β-AlGaO₃": 10.2}, "atoms_held": [2, 5, 9, 12, 16, 19, 22, 25, 29, 32, 36, 39, 44, 47, 50, 53, 58, 61, 64, 67, 71, 74, 78, 81, 85, 88, 93, 96, 100, 103, 107, 110, 113, 116, 121, 124, 127, 130, 135, 138], "structure_before_relaxing_A": {"symbols": ["O", "O", "O", "O", "O", "O", "O", "O", "O", "O", "O", "O", "O", "O", "O", "O", "O", "O", "O", "O", "O", "O", "O", "O", "O", "O", "O", "O", "O", "O", "O", "O", "O", "O", "O", "O", "O", "O", "O", "O", "O", "O", "Al", "Al", "Al", "Al", "Ga", "Ga", "Ga", "Ga", "Ga", "Ga", "Ga", "Ga", "Ga", "Ga", "Ga", "Ga", "Ga", "Ga", "Ga", "Ga", "Ga", "Ga", "Ga", "Ga", "Ga", "Ga", "Ga", "Ga", "O", "O", "O", "O", "O", "O", "O", "O", "O", "O", "O", "O", "O", "O", "O", "O", "O", "O", "O", "O", "O", "O", "O", "O", "O", "O", "O", "O", "O", "O", "O", "O", "O", "O", "O", "O", "O", "O", "O", "O", "O", "O", "Al", "Al", "Al", "Al", "Al", "Al", "Al", "Al", "Al", "Al", "Al", "Al", "Al", "Al", "Ga", "Ga", "Ga", "Ga", "Ga", "Ga", "Ga", "Ga", "Ga", "Ga", "Ga", "Ga", "Ga", "Ga"], "cell": [[5.809, 0.0, 0.0], [-2.925066, 11.899769, 0.0], [0.0, 0.0, 20.779479]], "positions": [[0.160487, 1.993425, 0.0], [0.160487, 1.993425, 3.009877], [0.160487, 1.993425, 6.019754], [0.160487, 1.993425, 9.029631], [2.79136, 2.129432, 3.009877], [2.79136, 2.129432, 6.019754], [2.79136, 2.129432, 9.029631], [0.03143, 5.880489, 0.0], [0.03143, 5.880489, 3.009877], [0.03143, 5.880489, 6.019754], [0.03143, 5.880489, 9.029631], [2.842587, 5.92308, 3.009877], [2.842587, 5.92308, 6.019754], [2.842587, 5.92308, 9.029631], [0.115785, 9.829417, 0.0], [0.115785, 9.829417, 3.009877], [0.115785, 9.829417, 6.019754], [0.115785, 9.829417, 9.029631], [2.735962, 9.956781, 3.009877], [2.735962, 9.956781, 6.019754], [2.735962, 9.956781, 9.029631], [4.311138, 0.058715, 1.504938], [4.311138, 0.058715, 4.514815], [4.311138, 0.058715, 7.524692], [1.615019, 3.909708, 1.504938], [1.615019, 3.909708, 4.514815], [1.615019, 3.909708, 7.524692], [1.615019, 3.909708, 10.534569], [4.132336, 4.01775, 1.504938], [4.132336, 4.01775, 4.514815], [4.132336, 4.01775, 7.524692], [-1.324289, 7.877501, 1.504938], [-1.324289, 7.877501, 4.514815], [-1.324289, 7.877501, 7.524692], [-1.324289, 7.877501, 10.534569], [1.308981, 7.993755, 1.504938], [1.308981, 7.993755, 4.514815], [1.308981, 7.993755, 7.524692], [-1.411767, 11.883042, 1.504938], [-1.411767, 11.883042, 4.514815], [-1.411767, 11.883042, 7.524692], [-1.411767, 11.883042, 10.534569], [2.973799, 4.062206, 0.0], [2.973799, 4.062206, 3.009877], [2.973799, 4.062206, 6.019754], [2.973799, 4.062206, 9.029631], [-0.103024, 7.811971, 3.009877], [-0.103024, 7.811971, 6.019754], [-0.103024, 7.811971, 9.029631], [1.385064, 1.917858, 1.504938], [1.385064, 1.917858, 4.514815], [1.385064, 1.917858, 7.524692], [1.520453, 10.008525, 1.504938], [1.520453, 10.008525, 4.514815], [1.520453, 10.008525, 7.524692], [1.520453, 10.008525, 10.534569], [4.359147, 1.108296, 0.0], [4.359147, 1.108296, 3.009877], [4.359147, 1.108296, 6.019754], [4.359147, 1.108296, 9.029631], [-1.46156, 10.830242, 3.009877], [-1.46156, 10.830242, 6.019754], [-1.46156, 10.830242, 9.029631], [-0.025392, 4.829126, 1.504938], [-0.025392, 4.829126, 4.514815], [-0.025392, 4.829126, 7.524692], [2.881826, 6.976373, 1.504938], [2.881826, 6.976373, 4.514815], [2.881826, 6.976373, 7.524692], [2.881826, 6.976373, 10.534569], [0.203395, 1.934882, 11.998128], [0.203395, 1.934882, 14.925245], [0.203395, 1.934882, 17.852362], [2.757639, 2.091436, 11.998128], [2.757639, 2.091436, 14.925245], [2.757639, 2.091436, 17.852362], [2.757639, 2.091436, 0.0], [0.047462, 5.9645, 11.998128], [0.047462, 5.9645, 14.925245], [0.047462, 5.9645, 17.852362], [2.836473, 5.935269, 11.998128], [2.836473, 5.935269, 14.925245], [2.836473, 5.935269, 17.852362], [2.836473, 5.935269, 0.0], [0.126295, 9.808333, 11.998128], [0.126295, 9.808333, 14.925245], [0.126295, 9.808333, 17.852362], [2.680539, 9.964887, 11.998128], [2.680539, 9.964887, 14.925245], [2.680539, 9.964887, 17.852362], [2.680539, 9.964887, 0.0], [1.373939, 11.885154, 10.534569], [1.373939, 11.885154, 13.461686], [1.373939, 11.885154, 16.388803], [1.373939, 11.885154, 19.31592], [1.588828, 3.858448, 13.461686], [1.588828, 3.858448, 16.388803], [1.588828, 3.858448, 19.31592], [4.143072, 4.015002, 10.534569], [4.143072, 4.015002, 13.461686], [4.143072, 4.015002, 16.388803], [4.143072, 4.015002, 19.31592], [-1.259138, 7.884767, 13.461686], [-1.259138, 7.884767, 16.388803], [-1.259138, 7.884767, 19.31592], [1.295106, 8.041321, 10.534569], [1.295106, 8.041321, 13.461686], [1.295106, 8.041321, 16.388803], [1.295106, 8.041321, 19.31592], [1.509995, 0.014616, 13.461686], [1.509995, 0.014616, 16.388803], [1.509995, 0.014616, 19.31592], [2.954693, 4.054115, 11.998128], [2.954693, 4.054115, 14.925245], [2.954693, 4.054115, 17.852362], [-0.070759, 7.845654, 11.998128], [-0.070759, 7.845654, 14.925245], [-0.070759, 7.845654, 17.852362], [-0.070759, 7.845654, 0.0], [1.391774, 1.89577, 10.534569], [1.391774, 1.89577, 13.461686], [1.391774, 1.89577, 16.388803], [1.391774, 1.89577, 19.31592], [1.49216, 10.003999, 13.461686], [1.49216, 10.003999, 16.388803], [1.49216, 10.003999, 19.31592], [4.36664, 1.090225, 11.998128], [4.36664, 1.090225, 14.925245], [4.36664, 1.090225, 17.852362], [-1.482705, 10.809544, 11.998128], [-1.482705, 10.809544, 14.925245], [-1.482705, 10.809544, 17.852362], [-1.482705, 10.809544, 0.0], [-0.020172, 4.85966, 10.534569], [-0.020172, 4.85966, 13.461686], [-0.020172, 4.85966, 16.388803], [-0.020172, 4.85966, 19.31592], [2.904107, 7.040109, 13.461686], [2.904107, 7.040109, 16.388803], [2.904107, 7.040109, 19.31592]]}, "structure_after_relaxing_A": {"symbols": ["O", "O", "O", "O", "O", "O", "O", "O", "O", "O", "O", "O", "O", "O", "O", "O", "O", "O", "O", "O", "O", "O", "O", "O", "O", "O", "O", "O", "O", "O", "O", "O", "O", "O", "O", "O", "O", "O", "O", "O", "O", "O", "Al", "Al", "Al", "Al", "Ga", "Ga", "Ga", "Ga", "Ga", "Ga", "Ga", "Ga", "Ga", "Ga", "Ga", "Ga", "Ga", "Ga", "Ga", "Ga", "Ga", "Ga", "Ga", "Ga", "Ga", "Ga", "Ga", "Ga", "O", "O", "O", "O", "O", "O", "O", "O", "O", "O", "O", "O", "O", "O", "O", "O", "O", "O", "O", "O", "O", "O", "O", "O", "O", "O", "O", "O", "O", "O", "O", "O", "O", "O", "O", "O", "O", "O", "O", "O", "O", "O", "Al", "Al", "Al", "Al", "Al", "Al", "Al", "Al", "Al", "Al", "Al", "Al", "Al", "Al", "Ga", "Ga", "Ga", "Ga", "Ga", "Ga", "Ga", "Ga", "Ga", "Ga", "Ga", "Ga", "Ga", "Ga"], "cell": [[5.809, 0.0, 0.0], [-2.925066, 11.899769, 0.0], [0.0, 0.0, 20.779479]], "positions": [[0.181238, 1.959539, -0.03876], [0.160666, 1.988861, 3.006077], [0.160487, 1.993425, 6.019754], [0.194927, 1.973238, 9.080298], [2.788504, 2.130851, 3.004778], [2.79136, 2.129432, 6.019754], [2.774904, 2.11898, 9.068141], [0.041813, 5.952496, 0.030965], [0.034525, 5.89115, 3.018159], [0.03143, 5.880489, 6.019754], [0.034223, 5.887996, 9.013721], [2.848377, 5.933788, 3.004052], [2.842587, 5.92308, 6.019754], [2.84142, 5.926941, 9.022826], [0.112026, 9.792959, -0.027368], [0.115584, 9.824303, 3.005809], [0.115785, 9.829417, 6.019754], [0.115034, 9.83333, 9.025969], [2.73526, 9.940797, 3.002615], [2.735962, 9.956781, 6.019754], [2.748865, 9.948804, 9.029222], [4.308332, 0.053879, 1.514468], [4.311138, 0.058715, 4.514815], [4.319519, 0.067573, 7.527593], [1.608822, 3.908661, 1.505148], [1.615019, 3.909708, 4.514815], [1.612923, 3.905247, 7.526751], [1.594747, 3.861085, 10.516312], [4.140559, 4.018247, 1.51151], [4.132336, 4.01775, 4.514815], [4.132166, 4.005031, 7.524627], [-1.291494, 7.878637, 1.450843], [-1.324289, 7.877501, 4.514815], [-1.325706, 7.879163, 7.525648], [-1.29338, 7.879309, 10.571511], [1.295973, 7.994362, 1.45956], [1.308981, 7.993755, 4.514815], [1.307883, 7.998795, 7.526591], [-1.416404, 11.867478, 1.510511], [-1.411767, 11.883042, 4.514815], [-1.407328, 11.888423, 7.516568], [-1.409271, 11.928716, 10.511084], [2.965272, 4.060984, 0.022772], [2.973866, 4.064387, 3.00928], [2.973799, 4.062206, 6.019754], [2.965106, 4.056204, 9.023686], [-0.108797, 7.819234, 2.99624], [-0.103024, 7.811971, 6.019754], [-0.108215, 7.820038, 9.035268], [1.374241, 1.907018, 1.492398], [1.385064, 1.917858, 4.514815], [1.37822, 1.916709, 7.537766], [1.520993, 10.006375, 1.490129], [1.520453, 10.008525, 4.514815], [1.52275, 10.01305, 7.527986], [1.524312, 10.012, 10.530573], [4.361272, 1.097472, 0.005591], [4.355346, 1.110718, 3.012191], [4.359147, 1.108296, 6.019754], [4.369468, 1.12769, 9.027691], [-1.464725, 10.824025, 3.015096], [-1.46156, 10.830242, 6.019754], [-1.457932, 10.849556, 9.027866], [-0.023895, 4.855947, 1.505867], [-0.025392, 4.829126, 4.514815], [-0.029234, 4.827946, 7.520033], [2.894958, 7.001125, 1.50593], [2.881826, 6.976373, 4.514815], [2.878529, 6.981746, 7.519902], [2.895102, 7.000411, 10.514075], [0.215651, 1.947809, 11.995036], [0.203395, 1.934882, 14.925245], [0.203935, 1.932667, 17.848807], [2.761152, 2.100815, 11.992933], [2.757639, 2.091436, 14.925245], [2.760377, 2.0938, 17.852512], [2.775745, 2.112516, -0.024363], [0.043096, 5.947565, 11.980059], [0.047462, 5.9645, 14.925245], [0.048717, 5.959701, 17.8576], [2.832022, 5.919775, 11.993358], [2.836473, 5.935269, 14.925245], [2.837951, 5.937845, 17.856398], [2.838335, 5.927816, 0.019767], [0.112329, 9.802761, 12.037118], [0.126295, 9.808333, 14.925245], [0.124147, 9.808017, 17.853615], [2.718699, 9.970127, 12.05174], [2.680539, 9.964887, 14.925245], [2.680175, 9.969935, 17.849458], [2.705827, 9.962165, -0.04256], [1.384084, 11.949277, 10.506056], [1.377141, 11.895467, 13.451742], [1.373939, 11.885154, 16.388803], [1.36999, 11.88337, 19.326769], [1.589392, 3.85927, 13.462003], [1.588828, 3.858448, 16.388803], [1.59091, 3.865657, 19.319555], [4.135316, 4.016838, 10.509028], [4.143856, 4.011674, 13.456736], [4.143072, 4.015002, 16.388803], [4.143755, 4.026579, 19.326904], [-1.257266, 7.865927, 13.467302], [-1.259138, 7.884767, 16.388803], [-1.255828, 7.865845, 19.318368], [1.297479, 7.996517, 10.560523], [1.295415, 8.034501, 13.46411], [1.295106, 8.041321, 16.388803], [1.29577, 8.031711, 19.317065], [1.51756, 0.028512, 13.466399], [1.509995, 0.014616, 16.388803], [1.514409, 0.024978, 19.326772], [2.957399, 4.052424, 11.987745], [2.954693, 4.054115, 14.925245], [2.957777, 4.06096, 17.857535], [-0.073854, 7.830976, 12.00871], [-0.070759, 7.845654, 14.925245], [-0.072033, 7.838318, 17.85338], [-0.074949, 7.830123, 0.004408], [1.403805, 1.915798, 10.529751], [1.394714, 1.904639, 13.465794], [1.391774, 1.89577, 16.388803], [1.398734, 1.90835, 19.305072], [1.490262, 10.007186, 13.4733], [1.49216, 10.003999, 16.388803], [1.486646, 9.997728, 19.305801], [4.376392, 1.115386, 11.996125], [4.36664, 1.090225, 14.925245], [4.367489, 1.086936, 17.857509], [-1.462449, 10.836785, 11.994877], [-1.482705, 10.809544, 14.925245], [-1.483247, 10.816819, 17.859664], [-1.469129, 10.811209, 0.007042], [-0.020711, 4.836778, 10.515232], [-0.02048, 4.860183, 13.458373], [-0.020172, 4.85966, 16.388803], [-0.017122, 4.862706, 19.329886], [2.902631, 7.032773, 13.455053], [2.904107, 7.040109, 16.388803], [2.904155, 7.032248, 19.330174]]}}, "run_times": ["r²SCAN relaxation of a strained layer in the DFT code, 2 runs (20 atoms): 23 to 64 s each on 16 vCPUs (AMD EPYC).", "r²SCAN bands and permittivity of a strained layer in the DFT code, 2 runs (20 atoms): 193 to 416 s each on 16 vCPUs (AMD EPYC).", "r²SCAN, HSE06, dielectric-dependent hybrid and spin–orbit levels of a strained layer in the DFT code, 2 runs (20 atoms): 45 to 196 s each on 16 vCPUs (AMD EPYC, Intel Xeon).", "r²SCAN relaxation of the superlattice (140 atoms): 92 s on 16 vCPUs (AMD EPYC)."]}